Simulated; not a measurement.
{"formula": "SrCaMnS3", "space_group": "Pnma", "property": "relaxed structure and formation energy", "method": {"name": "r²SCAN", "program": "dft", "known_error": "On compounds other than oxides and halides in our tests, it missed measured formation enthalpies by 0.06 eV per atom and volumes by 1.6% on average. Its competing phases and elements may have used any of our builds. Put on one zero, their energies agreed within 0.13 meV per atom in nine of ten, but about one magnetic run in fifty ended in another state."}, "notes": ["A learned potential took the relaxation's first steps, and DFT finished it. No distortion of lower symmetry was looked for, except any that an order of spins or orbitals brings, so the crystal may be unstable against one.", "The hull is built from a list of measured and predicted phases of these elements, in the same method. Most of those were relaxed by a learned potential and then loosely by DFT, which in a few left the potential's cell as it was.", "In our tests the cohesive energies of 22 transition metals missed by 0.4 eV per atom on average, and a compound carries its elements' errors in proportion.", "A label such as S1 counts that element's sites, in the structure's order.", "Our list of phases has no other structure of this formula, so none was compared.", "Its gap is called direct or indirect in the zone of the magnetic cell, which is twice as large as the crystal's primitive cell and folds its bands.", "r²SCAN can choose the wrong magnetic order, or give one to a crystal that really has none."], "caution": "Some of these results are doubtful; see the notes after them.", "structure": {"cell": {"a": 8.343, "b": 3.991, "c": 16.493}, "sites": [["Sr", "4c", 0.2309, 0.25, 0.0409], ["Ca", "4c", 0.0807, 0.25, 0.7801], ["Mn", "4c", 0.1196, 0.25, 0.3663], ["S", "4c", 0.0205, 0.25, 0.6002], ["S", "4c", 0.1799, 0.25, 0.2264], ["S", "4c", 0.3796, 0.25, 0.4211]], "relaxed_in": "r²SCAN", "before_relaxation": {"source": "a calculated one from the Open Quantum Materials Database", "space_group": "Pnma", "cell": {"a": 8.325, "b": 4.019, "c": 16.473}, "sites": [["Sr", "4c", 0.2354, 0.25, 0.0393], ["Ca", "4c", 0.0776, 0.25, 0.7791], ["Mn", "4c", 0.1248, 0.25, 0.3648], ["S", "4c", 0.0185, 0.25, 0.601], ["S", "4c", 0.1827, 0.25, 0.2256], ["S", "4c", 0.3821, 0.25, 0.4207]]}}, "values": {"formation_energy_eV_per_atom": -1.952, "energy_above_hull_meV_per_atom": 63, "cohesive_energy_eV_per_atom": 4.61, "band_gap_eV": 2.04, "gap_is_direct": true, "least_direct_gap_eV": 2.04, "density_g_per_cm3": 3.37, "volume_Å3_per_atom": 22.88, "magnetic_order": "antiferromagnetic", "kind_of_order_is_decided_in_this_method": true, "net_moment_μB_per_formula_unit": 0.0, "dimensions_of_bonding": 3, "is_polar": false, "nearest_neighbours_Å": {"Mn–S": 2.35, "Ca–S": 2.95, "Sr–S": 2.96}, "neighbours": {"Sr": "7 S at 2.96 to 3.36 Å", "Ca": "7 S at 2.95 to 3.08 Å", "Mn": "4 S (1 at 2.35, 1 at 2.36 and 2 at 2.38 Å) [MnS₄ tetrahedron, angles 100 to 114°]", "S1": "2 Mn at 2.38 Å (114° apart), 1 Ca at 3.01 Å and 3 Sr (2 at 3.04 and 1 at 3.36 Å)", "S2": "1 Mn at 2.36 Å, 4 Ca (2 at 2.95 and 2 at 2.96 Å) and 1 Sr at 3.09 Å", "S3": "1 Mn at 2.35 Å, 3 Sr (2 at 2.96 and 1 at 3.00 Å) and 2 Ca at 3.08 Å"}, "shortest_distances_of_other_pairs_Å": {"Ca–Mn": 3.5, "Sr–Mn": 3.59, "Sr–Sr": 3.99, "Ca–Ca": 3.99, "Mn–Mn": 3.99}, "lowest_mixture_of_other_formulas": [{"formula": "CaS", "space_group": "Fm-3m", "share_of_atoms": 0.333, "formation_energy_eV_per_atom": -2.461, "structure_is_from": "the Materials Project"}, {"formula": "MnS", "space_group": "F-43m", "share_of_atoms": 0.333, "formation_energy_eV_per_atom": -1.12, "structure_is_from": "the Materials Project"}, {"formula": "SrS", "space_group": "Fm-3m", "share_of_atoms": 0.333, "formation_energy_eV_per_atom": -2.464, "structure_is_from": "the Materials Project"}], "energy_above_that_mixture_meV_per_atom": 63}, "notes_on_the_results": {"notes": ["Through its 7 S, Sr shares edges with 6 Sr, 5 Ca and 3 Mn, and corners with 3 Ca and 4 Mn. Through its 7 S, Ca shares faces with 2 Ca, edges with 5 Sr, 2 Ca and 4 Mn, and corners with 3 Sr and 4 Ca. Through its 4 S, Mn shares edges with 3 Sr and 4 Ca, and corners with 4 Sr and 2 Mn (Mn–S–Mn 114°).", "The formation energy is relative to fcc Sr (ferromagnetic in r²SCAN, unlike the real metal; the moments lower that metal by about 8 meV per Sr atom), fcc Ca, antiferromagnetic δ-Mn (lower in r²SCAN than its usual form) and orthorhombic S₈.", "The MnS in the mixture lies 45 meV per atom below its usual form, which is in space group Fm-3m (COD 9008675).", "Without a U, the gap in r²SCAN of a compound with moments on an open d shell can be several times too narrow."]}, "run_times": {"relaxation_and_ground_state": ["The learned potential PET-OMat, first guess at the structure, which DFT may not use (24 atoms): 9 s on 4 vCPUs (AMD EPYC).", "r²SCAN single point, 7 runs (24 atoms, spin-polarised): from 20 s to 28 s (both of those: 16 k-points, light settings) on 4 vCPUs (AMD EPYC), summing to 2.9 min.", "r²SCAN single point, 8 runs (spin-polarised): from 11 s (48 atoms, 8 k-points, light settings) to 53 s (48 atoms, 48 k-points) on 16 vCPUs (AMD EPYC), summing to 2.6 min.", "r²SCAN relaxation, 2 runs (spin-polarised): 27 s (24 atoms, 16 k-points, 6 steps) and 44 s (48 atoms, 8 k-points, 5 steps) on 16 vCPUs (AMD EPYC).", "r²SCAN single point with band energies, 2 runs (48 atoms, 48 k-points, spin-polarised): 74 s (bands at 20 k-points) and 96 s (bands at 34 k-points) on 16 vCPUs (AMD EPYC).", "Together these used 2.0 vCPU-hours."]}}